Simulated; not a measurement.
{"formula": "BaGa2I8", "space_group": "C2/m", "property": "effective masses", "method": {"name": "r²SCAN+rVV10 without spin–orbit coupling or phonons, as the bare bands' conductivity masses, averaged over each edge's carriers at 300 K", "program": "The DFT code and BoltzTraP2 26.3.1", "known_error": "In our tests against HSE06 with spin–orbit coupling, r²SCAN's mean masses were 8% off for the electrons of 12 semiconductors and 13% off for the holes of nine, which were mostly too light."}, "notes": ["A carrier's mass is the harmonic mean over directions.", "The distance to the next band is the least at one k-point, among the states within 0.1 eV of the edge.", "Spin–orbit coupling on its heavy atoms can change the masses markedly.", "Coordinates of k are in the reciprocal axes of the conventional cell.", "The remaining notes are on the crystal's structure and ground state.", "The gap of a halide in r²SCAN+rVV10 is typically 25 to 35% too narrow, by our tests.", "With spin–orbit coupling a gap in r²SCAN+rVV10 is usually too narrow, so it needn't be nearer the real one than the gap without."], "caution": "The crystal's structure or ground state is in some doubt; see the notes after the results.", "values": {"electron_mass_mₑ": 0.44, "electron_masses_by_direction_mₑ": {"at 5° from the normal to the bc plane": 0.29, "along b": 0.53, "at 5° from c": 0.69}, "electron_density_of_states_mass_mₑ": 0.47, "effective_density_of_conduction_states_at_300_K_per_cm3": 8.1e+18, "conduction_bottom_at": "zone-boundary point k = (0, 0, 0.5)", "distance_to_the_next_conduction_band_eV": 0.41, "hole_mass_mₑ": 1.7, "hole_masses_by_direction_mₑ": {"along b": 0.88, "at 2° from c": 2.2, "at 2° from the normal to the bc plane": 4.8}, "hole_density_of_states_mass_mₑ": 2.8, "effective_density_of_valence_states_at_300_K_per_cm3": 1.2e+20, "valence_top_at": "near k = (0.12, 0, 0.05)", "distance_to_the_next_valence_band_eV": 0.0}, "structure": {"cell": {"a": 14.534, "b": 8.208, "c": 8.427, "beta": 107.69}, "sites": [["Ba", "2a", 0, 0, 0], ["Ga", "4i", 0.1994, 0, 0.6873], ["I", "4i", 0.1816, 0, 0.3734], ["I", "4i", 0.3827, 0, 0.8155], ["I", "8j", 0.1165, 0.2464, 0.771]], "relaxed_in": "r²SCAN+rVV10", "starting_structure": "a calculated one from the Open Quantum Materials Database"}, "ground_state": {"method": "r²SCAN+rVV10", "program": "dft", "energy_above_hull_meV_per_atom": 38, "magnetic_order": "none"}, "notes_on_the_results": {"notes": ["The remaining notes are on the crystal's structure and ground state.", "The crystal's relaxation moved far from the starting structure.", "The crystal lies 38 meV per atom above another structure of this formula, one built by analogy with a form of BaAl₂Cl₈, in space group P2/c."]}, "run_times": {"this_property": ["r²SCAN+rVV10 single point with band energies, 6 runs (11 atoms, 3×3×3 k-mesh): from 7 s (bands at 37 k-points) to 24 s (bands at 320 k-points) on 16 vCPUs (AMD EPYC), summing to 1.7 min.", "r²SCAN+rVV10 single point with band energies (11 atoms, 3×3×3 k-mesh, bands at 1 k-point): 12 s on 4 vCPUs (AMD EPYC).", "BoltzTraP2, band interpolation and Boltzmann transport (11 atoms, 11 bands, 728 irreducible k-points): 31 s on 4 vCPUs (AMD EPYC).", "Together these used 30 vCPU-minutes."]}}